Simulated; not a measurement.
{"formula": "Sr2CoUO6", "space_group": "P2_1/c", "property": "effective masses", "method": {"name": "r²SCAN+U without spin–orbit coupling or phonons, as the bare bands' conductivity masses, averaged over each edge's carriers at 300 K", "program": "The DFT code and BoltzTraP2 26.3.1", "known_error": "We have no test on magnets or on bands as narrow as its electrons', whose masses depend strongly on the functional and the U, and whose real carriers often hop as small polarons."}, "notes": ["A carrier's mass is the harmonic mean over directions.", "The distance to the next band is the least at one k-point, among the states within 0.1 eV of the edge.", "The moments are held in their order, which a real crystal may have lost at 300 K. Another order, even of nearly the same energy, can halve or double a heavy mass.", "Values are capped at 50 mₑ. A heavier mass is only rough, and the interpolation's noise can make it far too light.", "These masses can depend strongly on the U, and with the same U two codes differed by a quarter in one of our tests. Real carriers in such a crystal may hop as small polarons, which are left out.", "In reality an actinide's 5f bands are much changed by spin–orbit coupling and by correlation, which are left out, so the figures for any edge that is made of them are only a rough guide.", "Coordinates of k are in the reciprocal axes of the conventional cell.", "The remaining notes are on the crystal's structure and ground state.", "In our tests on oxides, the gap in r²SCAN with a U missed measured ones by 0.5 eV on average, and was about as often too wide as too narrow.", "With spin–orbit coupling a gap in r²SCAN+U is usually too narrow, so it needn't be nearer the real one than the gap without.", "r²SCAN+U can choose the wrong magnetic order, or give one to a crystal that really has none."], "values": {"electron_mass_mₑ": "over 50", "electron_masses_by_direction_mₑ": {"at 8° from a": "over 50", "at 8° from the normal to the ab plane": "over 50", "along b": "over 50"}, "electron_density_of_states_mass_mₑ": 39, "effective_density_of_conduction_states_at_300_K_per_cm3": 6e+21, "conduction_bottom_at": "zone-boundary point k = (0.5, 0, 0)", "distance_to_the_next_conduction_band_of_its_spin_eV": 0.04, "hole_mass_mₑ": 1.7, "hole_masses_by_direction_mₑ": {"along b": 1.1, "at 5° from a": 1.8, "at 5° from the normal to the ab plane": 2.9}, "hole_density_of_states_mass_mₑ": 1.8, "effective_density_of_valence_states_at_300_K_per_cm3": 5.9e+19, "valence_top_at": "zone-boundary point k = (0, 0.5, 0.5)", "distance_to_the_next_valence_band_of_its_spin_eV": 0.1}, "structure": {"cell": {"a": 5.793, "b": 5.839, "c": 10.008, "beta": 125.15}, "sites": [["Sr", "4e", 0.2402, 0.0365, 0.7486], ["Co", "2a", 0, 0, 0], ["U", "2d", 0.5, 0, 0.5], ["O", "4e", 0.1773, 0.2111, 0.4618], ["O", "4e", 0.2476, 0.7164, 0.4578], ["O", "4e", 0.3285, 0.0203, 0.252]], "relaxed_in": "r²SCAN+U (U = 2.3 eV on Co and 1 eV on uranium)", "starting_structure": "a calculated one from the Materials Project"}, "ground_state": {"method": "r²SCAN+U", "program": "dft", "energy_above_hull_meV_per_atom": 12, "magnetic_order": "antiferromagnetic"}, "notes_on_the_results": {"notes": ["Electrons, whose edge lies at the zone-boundary point k = (0.5, 0, 0): 500 mₑ at 8° from a, 2000 at 8° from the normal to the ab plane and 2300 along b, with a harmonic mean of 1000. Their density-of-states mass, with all bands and valleys, is 38.5 mₑ. At the edge's own wavevector, the next band of its spin lies 0.05 eV higher. Among the states within 0.1 eV of the edge, that vertical distance falls to about 0.04 eV."]}, "run_times": {"this_property": ["r²SCAN+U single point with band energies, 5 runs (20 atoms, 150 k-points, spin-polarised): from 81 s (bands at 101 k-points) to 2.1 min (bands at 320 k-points) on 16 vCPUs (AMD EPYC), summing to 8.7 min.", "BoltzTraP2, band interpolation and Boltzmann transport (20 atoms, 12 bands, 619 irreducible k-points): 10 s on 4 vCPUs (AMD EPYC).", "Together these used 2.3 vCPU-hours."]}}